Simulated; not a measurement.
{"material": "amorphous As₃₃Ge₃₂Se₃₅", "family": "selector and phase-change alloys", "design": {"base": "As", "second": "Se", "second_percent": 35, "third": "Ge", "third_percent": 32, "fourth": null, "fourth_percent": 0}, "nominal_atomic_percent": {"As": 33.0, "Ge": 32.0, "Se": 35.0}, "method": "One cell of this glass, which learned potentials quenched from the melt and DFT then relaxed. One cell's values scatter about the glass's. The melts were cooled under a load, which was chosen to bring six trial glasses near their measured densities. So fast a quench leaves more disorder than a real glass has, and the composition may really crystallise or unmix. VASP then calculated the cells in r²SCAN+rVV10 at one k-point, without spin. A cell counts as relaxed if no force is over 0.15 eV/Å. A learned potential proposes how the ions follow a strain or a field, and directions in which it slides are pinned. That can leave one cell's modulus a fifth too high. The moduli are Voigt's averages, an upper bound. Neighbours are counted within 0.4 Å of the sum of their covalent radii but not across four-membered rings, and their means are over the atoms. The mean bond length averages each kind of bond's median. The formation energy is from the elements' crystals and molecules, whose runs had their own cutoff and k-meshes, with no correction. The electrons' responses are plain r²SCAN's. The spectrum is of independent electrons on a finer mesh, with the empty bands raised by HSE06's shift. Tauc's line is fitted where α is 100,000 to 400,000 per cm. The index is at 1550 nm, from that spectrum alone. The index leaves out the defects' absorption, below the Tauc gap or under 0.25 eV in r²SCAN. A nearly gapless cell's index can be a fifth from the others'.", "check_against_measurements": {"summary": "Against measurements on chalcogenide films and glasses, this method's mean error, and its root-mean-square error in a change, were: density 3% low and 4% (32 cases, and 1 with no value); Young's modulus 14% low and 20% (32 cases); index 7% high and 11% (18 cases); dielectric constant κ 4% high and 24% (8 cases, and 2 with no value); Tauc gap 22% low and 29% (27 cases). Over amorphous materials of all sorts, they were 1% high and 2% for 50 bond lengths, and 1% high and 13% for 53 coordination numbers. Between like materials the Tauc gap did no better than predicting no change. There were too few cases to judge dielectric constant κ. No formation energy or thermal conductivity was compared.", "properties": {"density": {"bar": "met", "least_change_taken_as_resolved": "10%"}, "Young's modulus": {"bar": "missed, with an error in a change of 20%, against a bar of 13% and 44% for predicting no change", "least_change_taken_as_resolved": "22%"}, "refractive index": {"bar": "missed, with an error in a change of 11%, against a bar of 3.5% and 22% for predicting no change", "least_change_taken_as_resolved": "13%"}, "mean bond length": {"bar": "missed, with an error in a change of 2.7% among films, against a bar of 2% and 22% for predicting no change", "least_change_taken_as_resolved": "4%"}, "mean coordination number": {"bar": "missed, with an error in a change of 13% (15% among films), against a bar of 10% and 69% for predicting no change", "least_change_taken_as_resolved": "17%"}}, "failed": {"Tauc gap, between like materials": "an error in a change of 29%, against a bar of 9% and 24% for predicting no change"}}, "atoms_in_the_cell": {"As": 34, "Ge": 33, "Se": 36}, "density_g_per_cm3": 4.657, "youngs_modulus_gpa": 31.464, "mean_coordination": 2.932, "mean_bond_length_angstrom": 2.457, "formation_energy_ev_per_atom": -0.045, "static_dielectric_constant": 17.32, "refractive_index": 3.479, "tauc_gap_ev": 0.984, "bulk_modulus_gpa": 22.219, "shear_modulus_gpa": 12.447, "electronic_dielectric_constant": 10.742, "hse06_gap_between_levels_at_gamma_ev": 0.996, "failures": [], "structure_from_the_learned_potential": {"cubic_cell_side_angstrom": 14.036, "positions_angstrom": {"As": [[9.227, 8.917, 0.485], [12.631, 2.402, 10.752], [8.243, 10.648, 3.656], [4.234, 0.916, 0.368], [12.699, 6.558, 10.53], [13.254, 5.171, 12.507], [4.915, 10.373, 6.011], [2.065, 8.757, 10.92], [3.11, 11.194, 13.869], [5.609, 7.127, 3.531], [4.736, 8.837, 2.024], [2.784, 3.67, 6.677], [11.515, 9.822, 2.911], [13.406, 2.281, 13.141], [13.722, 8.577, 11.596], [9.901, 1.64, 12.406], [8.744, 12.49, 2.139], [5.663, 8.011, 5.919], [6.69, 2.594, 12.966], [8.199, 1.001, 0.034], [11.019, 5.552, 13.424], [10.436, 11.031, 0.994], [8.061, 8.59, 5.87], [10.39, 10.854, 4.863], [3.286, 1.946, 4.945], [1.321, 2.1, 8.003], [2.511, 6.838, 9.486], [0.446, 14.034, 1.417], [8.4, 3.328, 11.354], [0.339, 5.819, 8.917], [9.213, 11.49, 12.059], [8.383, 12.453, 6.997], [9.91, 7.939, 2.63], [6.561, 12.029, 1.093]], "Ge": [[4.079, 3.443, 3.148], [9.016, 6.449, 6.484], [11.087, 11.805, 8.57], [6.831, 11.777, 5.279], [6.94, 6.836, 12.458], [11.099, 4.1, 5.636], [8.878, 3.08, 7.856], [11.969, 4.36, 3.195], [6.936, 13.055, 9.077], [6.879, 9.625, 1.014], [7.704, 9.695, 11.207], [3.67, 1.605, 9.342], [11.171, 3.122, 13.905], [11.556, 6.325, 1.694], [13.185, 2.683, 6.642], [5.695, 4.438, 0.514], [8.343, 10.135, 7.766], [4.768, 1.353, 11.939], [3.898, 10.39, 3.808], [0.82, 11.803, 11.133], [5.356, 1.017, 5.879], [0.991, 11.501, 4.053], [1.122, 5.916, 2.942], [13.644, 0.399, 9.579], [0.619, 3.562, 9.857], [12.641, 13.653, 5.695], [2.487, 6.224, 6.081], [3.155, 5.688, 11.553], [7.42, 12.924, 13.056], [6.676, 4.311, 5.465], [0.405, 7.06, 13.389], [2.381, 13.446, 13.929], [3.528, 5.8, 3.808]], "Se": [[7.545, 5.24, 7.914], [6.406, 10.266, 9.274], [4.579, 13.803, 7.729], [5.459, 13.031, 11.72], [1.816, 10.576, 9.357], [6.054, 13.656, 4.062], [1.81, 9.263, 4.161], [13.972, 11.764, 6.195], [12.736, 0.02, 13.818], [5.523, 5.375, 11.219], [13.736, 1.398, 4.629], [5.86, 9.056, 12.757], [10.302, 9.488, 8.927], [2.916, 2.761, 1.114], [7.438, 2.015, 9.571], [3.033, 12.648, 3.677], [6.37, 3.22, 2.616], [8.64, 7.525, 10.949], [13.692, 7.632, 1.585], [12.554, 12.395, 10.687], [13.722, 11.836, 2.109], [7.618, 2.022, 5.926], [0.876, 10.724, 13.276], [11.318, 6.271, 6.799], [11.833, 0.785, 7.674], [1.807, 13.92, 11.549], [7.745, 5.906, 0.402], [4.597, 3.624, 8.203], [10.603, 2.684, 2.13], [8.777, 5.197, 4.455], [9.402, 12.915, 10.163], [2.748, 6.711, 13.693], [0.103, 3.864, 2.23], [10.788, 13.167, 4.31], [0.22, 6.14, 5.136], [2.297, 3.477, 11.601]]}}, "structure_relaxed_by_dft": {"cubic_cell_side_angstrom": 14.055, "positions_angstrom": {"As": [[9.24, 8.977, 0.433], [12.646, 2.405, 10.788], [8.25, 10.648, 3.643], [4.297, 0.881, 0.367], [12.752, 6.56, 10.505], [13.276, 5.167, 12.479], [4.921, 10.366, 6.02], [2.109, 8.776, 10.887], [3.155, 11.14, 14.012], [5.618, 7.174, 3.495], [4.685, 8.881, 2.015], [2.747, 3.661, 6.678], [11.53, 9.887, 2.904], [13.462, 2.307, 13.165], [13.798, 8.57, 11.577], [9.943, 1.622, 12.454], [8.737, 12.522, 2.139], [5.7, 8.04, 5.905], [6.717, 2.597, 12.986], [8.213, 0.998, 0.05], [11.056, 5.58, 13.42], [10.464, 11.081, 0.976], [8.121, 8.615, 5.881], [10.376, 10.883, 4.885], [3.319, 1.965, 4.932], [1.269, 2.058, 7.937], [2.548, 6.811, 9.452], [0.482, 0.021, 1.447], [8.482, 3.33, 11.397], [0.37, 5.811, 8.884], [9.242, 11.497, 12.088], [8.45, 12.459, 6.971], [9.946, 7.962, 2.554], [6.592, 12.051, 1.055]], "Ge": [[4.107, 3.446, 3.124], [9.029, 6.448, 6.51], [11.153, 11.824, 8.642], [6.843, 11.786, 5.291], [6.927, 6.863, 12.482], [10.98, 3.996, 5.58], [8.861, 3.127, 7.946], [12.013, 4.401, 3.204], [6.939, 13.103, 9.066], [6.867, 9.642, 0.998], [7.694, 9.731, 11.223], [3.622, 1.505, 9.356], [11.219, 3.138, 13.934], [11.621, 6.356, 1.659], [13.133, 2.722, 6.643], [5.737, 4.419, 0.538], [8.366, 10.167, 7.793], [4.785, 1.357, 11.935], [3.867, 10.447, 3.814], [0.862, 11.78, 11.177], [5.372, 0.994, 5.867], [0.951, 11.571, 4.077], [1.131, 5.943, 2.951], [13.67, 0.389, 9.63], [0.625, 3.534, 9.819], [12.6, 13.672, 5.714], [2.526, 6.204, 6.1], [3.177, 5.66, 11.538], [7.444, 12.958, 13.041], [6.586, 4.357, 5.602], [0.442, 7.061, 13.375], [2.422, 13.406, 14.017], [3.53, 5.817, 3.792]], "Se": [[7.491, 5.302, 7.948], [6.41, 10.347, 9.294], [4.555, 13.767, 7.677], [5.516, 13.06, 11.672], [1.757, 10.571, 9.302], [6.054, 13.656, 4.037], [1.772, 9.334, 4.205], [13.893, 11.747, 6.21], [12.775, 0.053, 13.864], [5.551, 5.318, 11.272], [13.686, 1.391, 4.635], [5.832, 9.074, 12.745], [10.316, 9.497, 8.988], [2.944, 2.755, 1.095], [7.471, 2.011, 9.64], [3.012, 12.725, 3.797], [6.41, 3.202, 2.639], [8.622, 7.562, 10.946], [13.778, 7.653, 1.568], [12.591, 12.421, 10.741], [13.681, 11.905, 2.145], [7.589, 2.048, 5.968], [0.926, 10.675, 13.34], [11.324, 6.133, 6.82], [11.807, 0.78, 7.696], [1.856, 13.9, 11.597], [7.744, 5.974, 0.437], [4.535, 3.599, 8.233], [10.637, 2.722, 2.135], [8.661, 5.236, 4.471], [9.424, 12.925, 10.183], [2.797, 6.688, 13.688], [0.156, 3.872, 2.264], [10.754, 13.209, 4.313], [0.256, 6.241, 5.146], [2.289, 3.463, 11.582]]}}, "run_times": ["melt and quench on a learned NEP in LAMMPS, and an anneal on PET-MAD-S 1.6, 6 runs (97 to 103 atoms): 803 to 1,017 s each on 4 vCPUs (AMD EPYC, Intel Xeon).", "r²SCAN+rVV10 relaxation in VASP, 6 runs (97 to 103 atoms): 414 to 1,389 s each on 16 vCPUs (AMD EPYC, Intel Xeon).", "r²SCAN response to a field in VASP, 4 runs (97 to 103 atoms): 1,631 to 2,860 s each on 16 vCPUs (AMD EPYC, Intel Xeon).", "r²SCAN+rVV10 force constants in VASP, 4 runs (97 to 103 atoms): 523 to 864 s each on 16 vCPUs (AMD EPYC, Intel Xeon).", "r²SCAN+rVV10 elastic constants in VASP, 6 runs (97 to 103 atoms): 691 to 1,587 s each on 16 vCPUs (AMD EPYC, Intel Xeon).", "HSE06 levels in VASP, 4 runs (97 to 103 atoms): 171 to 240 s each on 16 vCPUs (AMD EPYC, Intel Xeon).", "r²SCAN optical spectrum in VASP, 4 runs (97 to 103 atoms): 338 to 764 s each on 16 vCPUs (AMD EPYC, Intel Xeon)."]}